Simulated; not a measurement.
{"molecule": "HfCp2(OMe)2", "what": "How bis(cyclopentadienyl)dimethoxohafnium ionises, takes up an electron and breaks into ions, in the gas", "formula": "C12H16HfO2", "ligands": {"Cp": "cyclopentadienyl", "OMe": "methoxo"}, "about": "Each species is calculated as one molecule in vacuum, in its lowest form found. Molecules are chosen to fill series, and some have never been made.", "series": ["The ions of HfCp2X2, in the gas", "The ions of HfCpₙ(OMe)2, in the gas", "The ions of HfCp₄₋ₙ(OMe)ₙ, in the gas", "The ions of HfCp2(OMe)ₙ, in the gas", "Ions by the loss of Cp from HfCp2X2, in the gas", "Ions by the loss of Cp from HfCp2(OMe)ₙ, in the gas", "Ions by the loss of X from HfCp2X2, in the gas", "Ions by the loss of OMe from HfCpₙ(OMe)2, in the gas", "Ions by the loss of OMe from HfCp₄₋ₙ(OMe)ₙ, in the gas"], "method": {"program": "PySCF 2.15.1, with density fitting. Our own code converges most of its orbitals, by direct minimisation, moves the atoms, and does some of its sums in a faster order.", "structures": "Relaxed in ωB97X-D3(BJ) and def2-TZVP (def2-SVP on C and H past 12 atoms), with core potentials beyond Kr, and with diffuse s and p functions for an anion. Differences of its forces gave the harmonic vibrations. Hirshfeld's charges and spins rest on spherical, spin-restricted Hartree–Fock atoms in their ground configurations, with fractional fillings.", "search": "A neutral's shapes, conformers and spins were searched with the learned potential OrbMol-v2, and then with DFT. Each ion was relaxed in its likely spins, first in def2-SVP, from the neutral's structure, from forms that the potential proposed and, with up to 8 atoms, from stretched and bent ones. It's the lowest form that any start reached, even if its bonds changed. Other isomers weren't searched for, and may lie lower.", "energies": "Differences of single points on those structures, with all electrons and scalar relativity (X2C), in x2c-TZVPPall with diffuse s, p and d functions (on H, x2c-TZVPall with a diffuse s). Each electronic state is the lowest found in ωB97X-D3(BJ), and the other methods start from it. Open shells are unrestricted, and so is a singlet where that was found to lower it. The main method is ωB97M-V, whose VV10 term is added after convergence, and B2GP-PLYP is a double hybrid. Each species has the spin that is lowest in ωB97M-V, unless all three other functionals put another lower. PBE0, and r²SCAN more so, tend to spread a hole or an extra electron too widely, which makes such ions too stable. An anion counts only if it holds its electron, in ωB97M-V and at its own structure, since the energy of one that doesn't depends on the basis.", "shared_terms": "Every method's value includes the same spin–orbit shift, from two-component X2C with Boettger's screening, in a split-valence basis, with 30% exact and 70% non-collinear Slater exchange, whose spin part is scaled where a transition metal's spin would otherwise change. In tests that scaling itself lowered a state by up to 0.14 eV (2% of an ionisation energy), and which states had it isn't recorded. The shift can also miss much of a degenerate level's lowering, which matters most in small radicals of heavy metals. Adiabatic values and thresholds are for 0 K, with the same unscaled zero-point energies. Vertical ones have none. An affinity is positive where the anion lies below the neutral.", "neutrals_whose_search_was_refined_in_PBE0-D3(BJ)_in_dft": ["HfCp2(OMe)2", "HfCp(OMe)2", "Cp", "HfCp2(OMe)", "OCH3"]}, "checks_against_measurements": ["On 24 measured vertical ionisation energies of transition metals' compounds (d⁰ and d¹⁰ halides and oxides, metallocenes and two carbonyls), ωB97M-V is off by a mean of 0.22 eV (2.3%), which passes the limit of 5% that was set beforehand, as do its trends. It had no case like this one, so this counts as unchecked.", "On 23 measured adiabatic ionisation energies of transition metals' compounds (small oxides, carbonyls, Cp compounds and three monofluorides), ωB97M-V is off by a mean of 0.22 eV (2.9%), which passes the limit of 5% that was set beforehand, as do its trends. It had no case like this one, so this counts as unchecked.", "On 36 measured adiabatic electron affinities of transition metals' compounds (mostly oxides and carbonyls, with only two halides), ωB97M-V is off by a mean of 0.20 eV (9.8%), which passes the limit of 12% that was set beforehand, as do its trends. It had no case like this one, so this counts as unchecked.", "On 14 measured vertical detachment energies (two thirds of them of metal halides' closed-shell anions), ωB97M-V is off by a mean of 0.13 eV (2.7%), but that is too few to judge. It gave no value for 1 more. Its mean signed error is -2.0%, and its largest is 0.22 eV. Its differences between related molecules are 17% off, and 5 of the 5 that are clearly not zero have the right sign. The other methods' mean errors are PBE0-D3(BJ) 11.1% on 14, r²SCAN-D4 15.0% on 14, B2GP-PLYP-D3(BJ) 5.4% on 14, CCSD(T) 1.2% on 14.", "On 16 measured thresholds of dissociative ionisation (of halomethanes, three hydrides and three carbonyls), ωB97M-V is off by a mean of 0.25 eV (2.1%), which passes the limit of 3% that was set beforehand, as do its trends. It had no case like this one, so this counts as unchecked.", "Vertical affinities and the other thresholds have no check of their own."], "check_of_the_search": "120 of these molecules, of up to 25 atoms, were drawn at random and calculated again from other starts, with twice the search. Of 63 main-group ones, 59 kept their ionisation energies and adiabatic affinity within 0.05 eV (about 0.5% of an ionisation energy), and in 1 a value changed by over 0.2 eV or only one search found the ion. Of 57 with a transition metal, 54 kept their ionisation energies and adiabatic affinity within 0.05 eV (about 0.5% of an ionisation energy), and in none a value changed by over 0.2 eV or only one search found the ion.", "check_in_a_second_code": "Psi4 1.11 repeated ωB97M-V's single points for 56 small molecules drawn at random, from its own first guess and with no search for the electronic state. Of 99 adiabatic ionisation energies and affinities, 88 agree within 0.02 eV (about 0.2% of an ionisation energy, or 1% of an affinity), and 9 differ by over 0.1 eV. In 8 of those Psi4's total energies are the higher, as they would be if it stopped in a higher state. The median difference is 0.3 meV. ", "doubts": ["Some of these results are doubtful; see the notes after them."], "ionisation": {"vertical_ionisation_energy": {"eV": {"ωB97M-V": 8.2, "PBE0-D3(BJ)": 7.83, "r²SCAN-D4": 7.6, "B2GP-PLYP-D3(BJ)": 8.01}, "agreement": "They agree on its sign, and span 0.60 eV (7% of ωB97M-V's).", "of_which_eV": {"spin–orbit": 0.0}}, "adiabatic_ionisation_energy": {"eV": {"ωB97M-V": 7.63, "PBE0-D3(BJ)": 7.38, "r²SCAN-D4": 7.23, "B2GP-PLYP-D3(BJ)": 7.55}, "agreement": "They agree on its sign, and span 0.40 eV (5% of ωB97M-V's).", "of_which_eV": {"zero-point": -0.05, "spin–orbit": -0.02}}, "the_ion's_relaxation_from_the_neutral's_structure_in_ωB97M-V_eV": -0.5, "the_orbital_that_is_emptied_in_ωB97M-V": {"percent_on": {"C 2p": 78, "O 2p": 14, "Hf 5d": 4}, "rms_radius_Å": 2.6, "without_that_electron_it_is_a": "doublet"}}, "attachment": {"adiabatic_electron_affinity": {"eV": {"ωB97M-V": -0.43, "PBE0-D3(BJ)": -0.33, "r²SCAN-D4": -0.27, "B2GP-PLYP-D3(BJ)": -0.46}, "agreement": "They agree on its sign, and span 0.19 eV (44% of ωB97M-V's).", "of_which_eV": {"zero-point": 0.14, "spin–orbit": -0.01}}, "anion's_vertical_detachment_energy": {"eV": {"ωB97M-V": 0.11, "PBE0-D3(BJ)": 0.21, "r²SCAN-D4": 0.26, "B2GP-PLYP-D3(BJ)": 0.08}, "agreement": "They agree on its sign, and span 0.18 eV (164% of ωB97M-V's).", "of_which_eV": {"spin–orbit": 0.0}}, "the_extra_electron's_orbital_in_the_relaxed_anion_in_ωB97M-V": {"percent_on": {"Hf 5d": 49, "C 2p": 34, "O 2p": 5, "beyond the free atoms' filled and partly filled shells": 7}, "rms_radius_Å": 2.1, "without_that_electron_it_is_a": "singlet"}, "notes": ["At the neutral's structure, HfCp2(OMe)2⁻ isn't bound in these calculations, so no vertical affinity is given.", "In ωB97M-V the anion lies above the neutral and a free electron, so it's at best metastable."]}, "breaking": {"a_threshold_is": "The least energy that an electron has to bring, for two parts at rest in their lowest forms. An ion can appear later than that, since no barrier or rate of breaking is calculated, and attachment happens only at the molecule's resonances, which aren't calculated either. A negative threshold means that the step gives out energy. To break a bond into neutrals or an ion pair, an electron usually has to excite the molecule first, which can take several eV more than the energy given. Only the breaks that are listed were calculated, and another, such as one within a ligand or the loss of H2 or HX, may need less.", "breaks": [{"parts": [{"species": "HfCp(OMe)2", "name": "(cyclopentadienyl)dimethoxohafnium", "spins": {"HfCp(OMe)2": "doublet", "HfCp(OMe)2⁺": "singlet", "HfCp(OMe)2⁻": "singlet"}, "in_ωB97M-V_eV": {"adiabatic ionisation energy": 5.59, "adiabatic electron affinity": -0.01}}, {"species": "Cp", "name": "cyclopentadienyl radical", "spins": {"Cp": "doublet", "Cp⁺": "triplet", "Cp⁻": "singlet"}, "in_ωB97M-V_eV": {"adiabatic ionisation energy": 8.32, "adiabatic electron affinity": 1.78}}], "thresholds": [{"bond dissociation energy at 0 K": "HfCp2(OMe)2 → HfCp(OMe)2 + Cp", "eV": {"ωB97M-V": 3.73, "PBE0-D3(BJ)": 3.52, "r²SCAN-D4": 3.45, "B2GP-PLYP-D3(BJ)": 3.81}, "agreement": "They agree on its sign, and span 0.36 eV (10% of ωB97M-V's).", "of_which_eV": {"zero-point": -0.22, "spin–orbit": 0.01}}, {"dissociative ionisation": "e⁻ + HfCp2(OMe)2 → HfCp(OMe)2⁺ + Cp + 2 e⁻", "eV": {"ωB97M-V": 9.32, "PBE0-D3(BJ)": 9.17, "r²SCAN-D4": 9.17, "B2GP-PLYP-D3(BJ)": 9.39}, "agreement": "They agree on its sign, and span 0.22 eV (2% of ωB97M-V's).", "of_which_eV": {"zero-point": -0.18, "spin–orbit": 0.0}, "dissociation_energy_of_HfCp2(OMe)2⁺_into_these_in_ωB97M-V_eV": 1.69}, {"dissociative ionisation": "e⁻ + HfCp2(OMe)2 → HfCp(OMe)2 + Cp⁺ + 2 e⁻", "eV": {"ωB97M-V": 12.05, "PBE0-D3(BJ)": 11.76, "r²SCAN-D4": 11.65, "B2GP-PLYP-D3(BJ)": 12.0}, "agreement": "They agree on its sign, and span 0.40 eV (3% of ωB97M-V's).", "of_which_eV": {"zero-point": -0.14, "spin–orbit": 0.01}, "dissociation_energy_of_HfCp2(OMe)2⁺_into_these_in_ωB97M-V_eV": 4.42}, {"dissociative attachment": "e⁻ + HfCp2(OMe)2 → HfCp(OMe)2⁻ + Cp", "eV": {"ωB97M-V": 3.74, "PBE0-D3(BJ)": 3.52, "r²SCAN-D4": 3.46, "B2GP-PLYP-D3(BJ)": 3.7}, "agreement": "They agree on its sign, and span 0.28 eV (7% of ωB97M-V's).", "of_which_eV": {"zero-point": -0.3, "spin–orbit": 0.02}, "dissociation_energy_of_HfCp2(OMe)2⁻_into_these_in_ωB97M-V_eV": 3.31}, {"dissociative attachment": "e⁻ + HfCp2(OMe)2 → HfCp(OMe)2 + Cp⁻", "eV": {"ωB97M-V": 1.95, "PBE0-D3(BJ)": 1.79, "r²SCAN-D4": 1.76, "B2GP-PLYP-D3(BJ)": 1.98}, "agreement": "They agree on its sign, and span 0.22 eV (11% of ωB97M-V's).", "of_which_eV": {"zero-point": -0.22, "spin–orbit": 0.01}, "dissociation_energy_of_HfCp2(OMe)2⁻_into_these_in_ωB97M-V_eV": 1.52}, {"ion pair": "e⁻ + HfCp2(OMe)2 → HfCp(OMe)2⁺ + Cp⁻ + e⁻", "eV": {"ωB97M-V": 7.54, "PBE0-D3(BJ)": 7.43, "r²SCAN-D4": 7.48, "B2GP-PLYP-D3(BJ)": 7.55}, "agreement": "They agree on its sign, and span 0.12 eV (2% of ωB97M-V's).", "of_which_eV": {"zero-point": -0.17, "spin–orbit": 0.0}}]}, {"parts": [{"species": "HfCp2(OMe)", "name": "bis(cyclopentadienyl)(methoxo)hafnium", "spins": {"HfCp2(OMe)": "doublet", "HfCp2(OMe)⁺": "singlet", "HfCp2(OMe)⁻": "singlet"}, "in_ωB97M-V_eV": {"adiabatic ionisation energy": 5.39, "adiabatic electron affinity": -0.05}}, {"species": "OCH3", "name": "methoxy radical", "spins": {"OCH3": "doublet", "OCH3⁺": "singlet", "OCH3⁻": "singlet"}, "in_ωB97M-V_eV": {"adiabatic ionisation energy, to OCH3⁺ (rearranged)": 7.17, "adiabatic electron affinity": 1.46}, "notes": ["OCH3⁺ has 1 stretched or broken C–H bond (1.89 Å) and 1 new O–H contact at a bonding distance (0.98 Å).", "In the search's def2-SVP, the lowest form with the neutral's bonds is a triplet 3.5 eV higher, which may not be a minimum."]}], "thresholds": [{"bond dissociation energy at 0 K": "HfCp2(OMe)2 → HfCp2(OMe) + OCH3", "eV": {"ωB97M-V": 4.31, "PBE0-D3(BJ)": 4.08, "r²SCAN-D4": 4.11, "B2GP-PLYP-D3(BJ)": 4.41}, "agreement": "They agree on its sign, and span 0.33 eV (8% of ωB97M-V's).", "of_which_eV": {"zero-point": -0.17, "spin–orbit": 0.02}}, {"dissociative ionisation": "e⁻ + HfCp2(OMe)2 → HfCp2(OMe)⁺ + OCH3 + 2 e⁻", "eV": {"ωB97M-V": 9.7, "PBE0-D3(BJ)": 9.5, "r²SCAN-D4": 9.63, "B2GP-PLYP-D3(BJ)": 9.77}, "agreement": "They agree on its sign, and span 0.27 eV (3% of ωB97M-V's).", "of_which_eV": {"zero-point": -0.13, "spin–orbit": 0.01}, "dissociation_energy_of_HfCp2(OMe)2⁺_into_these_in_ωB97M-V_eV": 2.07}, {"dissociative ionisation": "e⁻ + HfCp2(OMe)2 → HfCp2(OMe) + OCH3⁺ (rearranged) + 2 e⁻", "eV": {"ωB97M-V": 11.49, "PBE0-D3(BJ)": 11.44, "r²SCAN-D4": 11.55, "B2GP-PLYP-D3(BJ)": 11.58}, "agreement": "They agree on its sign, and span 0.14 eV (1% of ωB97M-V's).", "of_which_eV": {"zero-point": -0.06, "spin–orbit": 0.02}, "dissociation_energy_of_HfCp2(OMe)2⁺_into_these_in_ωB97M-V_eV": 3.86}, {"dissociative attachment": "e⁻ + HfCp2(OMe)2 → HfCp2(OMe)⁻ + OCH3", "eV": {"ωB97M-V": 4.36, "PBE0-D3(BJ)": 4.09, "r²SCAN-D4": 4.08, "B2GP-PLYP-D3(BJ)": 4.33}, "agreement": "They agree on its sign, and span 0.28 eV (6% of ωB97M-V's).", "of_which_eV": {"zero-point": -0.28, "spin–orbit": 0.01}, "dissociation_energy_of_HfCp2(OMe)2⁻_into_these_in_ωB97M-V_eV": 3.93}, {"dissociative attachment": "e⁻ + HfCp2(OMe)2 → HfCp2(OMe) + OCH3⁻", "eV": {"ωB97M-V": 2.85, "PBE0-D3(BJ)": 2.7, "r²SCAN-D4": 2.72, "B2GP-PLYP-D3(BJ)": 2.91}, "agreement": "They agree on its sign, and span 0.21 eV (7% of ωB97M-V's).", "of_which_eV": {"zero-point": -0.2, "spin–orbit": 0.02}, "dissociation_energy_of_HfCp2(OMe)2⁻_into_these_in_ωB97M-V_eV": 2.42}, {"ion pair": "e⁻ + HfCp2(OMe)2 → HfCp2(OMe)⁺ + OCH3⁻ + e⁻", "eV": {"ωB97M-V": 8.24, "PBE0-D3(BJ)": 8.12, "r²SCAN-D4": 8.24, "B2GP-PLYP-D3(BJ)": 8.27}, "agreement": "They agree on its sign, and span 0.15 eV (2% of ωB97M-V's).", "of_which_eV": {"zero-point": -0.16, "spin–orbit": 0.01}}]}], "notes": ["In ωB97M-V the lowest dissociative ionisation here is e⁻ + HfCp2(OMe)2 → HfCp(OMe)2⁺ + Cp + 2 e⁻, at 9.32 eV. It's the lowest in the other methods too.", "In ωB97M-V the lowest dissociative attachment here is e⁻ + HfCp2(OMe)2 → HfCp(OMe)2 + Cp⁻, at 1.95 eV. It's the lowest in the other methods too."]}, "structures": [{"species": "HfCp2(OMe)2", "spin": "singlet", "in_ωB97X-D3(BJ)": {"parts": [{"part": "Hf", "count": 1, "Hirshfeld_charge_e": 0.62}, {"part": "Cp", "count": 2, "distances_Å": {"Hf–C": [2.529, 2.531, 2.535, 2.537, 2.546]}, "Hirshfeld_charge_e": -0.06}, {"part": "OMe", "count": 2, "distances_Å": {"Hf–O": 1.974}, "Hirshfeld_charge_e": -0.25}], "angles_degrees": {"Cp–Hf–Cp": [129], "Cp–Hf–O": [105, 108], "O–Hf–O": [99]}, "zero_point_energy_eV": 6.915, "atoms_Å": "Hf 0.000 0.000 0.000; C 1.569 1.770 -0.916; C 0.448 1.755 -1.773; C 0.424 0.502 -2.444; C 1.542 -0.246 -2.011; C 2.241 0.520 -1.050; H 1.868 2.591 -0.265; H -0.289 2.552 -1.878; H -0.329 0.168 -3.158; H 1.777 -1.267 -2.307; H 3.147 0.217 -0.527; C 0.339 1.456 2.040; C -0.874 0.765 2.266; C -0.582 -0.612 2.386; C 0.826 -0.774 2.269; C 1.396 0.501 2.059; H 0.446 2.533 1.904; H -1.869 1.206 2.265; H -1.311 -1.408 2.532; H 1.368 -1.719 2.302; H 2.456 0.715 1.932; C -2.745 0.484 -1.471; O -1.888 0.440 -0.372; H -2.755 -0.477 -2.020; H -3.780 0.695 -1.144; H -2.455 1.277 -2.188; C -0.642 -3.078 0.170; O -0.056 -1.937 -0.377; H -0.220 -3.320 1.165; H -0.469 -3.952 -0.485; H -1.736 -2.958 0.290"}}, {"species": "HfCp2(OMe)2⁺", "spin": "doublet", "⟨S²⟩_in_ωB97M-V": 0.77, "starts_relaxed": {"by the learned potential": 36, "by DFT": 3}, "in_ωB97X-D3(BJ)": {"parts": [{"part": "Hf", "count": 1, "Hirshfeld_charge_e": 0.65, "Hirshfeld_spin": 0.01}, {"part": "Cp", "count": 1, "distances_Å": {"Hf–C": [2.467, 2.48, 2.519, 2.525, 2.553]}, "Hirshfeld_charge_e": 0.18, "Hirshfeld_spin": 0.17}, {"part": "Cp", "count": 1, "distances_Å": {"Hf–C": [2.617, 2.63, 2.647, 2.69, 2.705]}, "Hirshfeld_charge_e": 0.46, "Hirshfeld_spin": 0.74}, {"part": "OMe", "count": 2, "distances_Å": {"Hf–O": 1.907}, "Hirshfeld_charge_e": -0.14, "Hirshfeld_spin": 0.03}], "angles_degrees": {"Cp–Hf–Cp": [119], "Cp–Hf–O": [105, 106, 111, 113], "O–Hf–O": [102]}, "zero_point_energy_eV": 6.864, "atoms_Å": "Hf 0.000 0.000 0.000; C 1.242 -0.268 -2.130; C 2.157 0.361 -1.263; C 1.662 1.672 -0.981; C 0.433 1.838 -1.668; C 0.168 0.642 -2.376; H 1.328 -1.276 -2.535; H 3.092 -0.067 -0.899; H 2.184 2.442 -0.414; H -0.194 2.729 -1.659; H -0.701 0.447 -3.005; C 0.652 1.831 1.860; C -0.519 1.223 2.270; C -0.207 -0.148 2.604; C 1.186 -0.376 2.336; C 1.732 0.823 1.907; H 0.781 2.882 1.602; H -1.501 1.686 2.359; H -0.911 -0.883 2.999; H 1.713 -1.318 2.484; H 2.783 1.016 1.691; C -3.102 0.782 -0.680; O -1.869 0.333 -0.183; H -2.958 1.376 -1.599; H -3.754 -0.075 -0.910; H -3.606 1.416 0.069; C 0.242 -3.276 -0.180; O 0.055 -1.905 0.052; H 0.701 -3.751 0.703; H 0.907 -3.435 -1.046; H -0.726 -3.763 -0.381"}}, {"species": "HfCp2(OMe)2⁻", "spin": "doublet", "⟨S²⟩_in_ωB97M-V": 0.75, "starts_relaxed": {"by the learned potential": 36, "by DFT": 3}, "in_ωB97X-D3(BJ)": {"parts": [{"part": "Hf", "count": 1, "Hirshfeld_charge_e": 0.53, "Hirshfeld_spin": 0.45}, {"part": "Cp", "count": 1, "distances_Å": {"Hf–C": [2.461, 2.487, 2.499, 2.547, 2.556]}, "Hirshfeld_charge_e": -0.37, "Hirshfeld_spin": 0.22}, {"part": "Cp", "count": 1, "distances_Å": {"Hf–C": [2.457, 2.469, 2.504, 2.539, 2.556]}, "Hirshfeld_charge_e": -0.38, "Hirshfeld_spin": 0.23}, {"part": "OMe", "count": 1, "distances_Å": {"Hf–O": 2.092}, "Hirshfeld_charge_e": -0.37, "Hirshfeld_spin": 0.05}, {"part": "OMe", "count": 1, "distances_Å": {"Hf–O": 2.077}, "Hirshfeld_charge_e": -0.4, "Hirshfeld_spin": 0.05}], "angles_degrees": {"Cp–Hf–Cp": [133], "Cp–Hf–O": [107, 108], "O–Hf–O": [84]}, "zero_point_energy_eV": 6.772, "atoms_Å": "Hf 0.000 0.000 0.000; C 2.015 -1.548 0.175; C 2.475 -0.282 0.575; C 1.775 0.110 1.755; C 0.884 -0.961 2.086; C 1.020 -1.986 1.096; H 2.287 -2.056 -0.750; H 3.170 0.343 0.014; H 1.942 1.020 2.332; H 0.267 -1.022 2.980; H 0.498 -2.943 1.071; C -2.370 -0.506 0.631; C -2.482 0.315 -0.526; C -1.967 1.589 -0.230; C -1.511 1.596 1.125; C -1.785 0.296 1.663; H -2.701 -1.541 0.718; H -2.815 -0.019 -1.509; H -1.838 2.401 -0.947; H -1.119 2.455 1.669; H -1.646 -0.002 2.700; C 1.291 2.729 -0.717; O 0.862 1.502 -1.172; H 1.763 3.323 -1.534; H 2.048 2.655 0.099; H 0.465 3.358 -0.306; C -0.208 -0.529 -3.087; O -0.166 -1.027 -1.798; H -1.234 -0.201 -3.382; H 0.094 -1.304 -3.829; H 0.455 0.350 -3.225"}}], "notes_on_the_results": {"doubts": ["HfCp2(OMe)2⁻ holds its electron so weakly that more diffuse functions might bind it markedly more."]}, "run_times": ["ωB97X-D3(BJ) relaxations of a neutral species, with its vibrations, and its single points in four functionals and with spin–orbit coupling, and its ions at that structure, its Hartree–Fock orbitals and its dipole in small fields, in PySCF (31 atoms): 2,012 s on 32 vCPUs (Intel Xeon).", "search over the ions' shapes, conformers and spins, with the learned potential OrbMol-v2, 5 runs (5 to 31 atoms): 28 to 367 s each on 4 vCPUs (AMD EPYC, Intel Xeon).", "ωB97X-D3(BJ) relaxations of a cation, with its vibrations, and its single points in four functionals and with spin–orbit coupling, in PySCF (31 atoms): 3,199 s on 32 vCPUs (AMD EPYC).", "ωB97X-D3(BJ) relaxations of an anion, with its vibrations, and its single points in four functionals and with spin–orbit coupling, in PySCF (31 atoms): 3,531 s on 32 vCPUs (AMD EPYC).", "ωB97X-D3(BJ) relaxations of a neutral species, with its vibrations, and its single points in four functionals and with spin–orbit coupling, and its ions at that structure, its Hartree–Fock orbitals and its dipole in small fields, in PySCF, 2 runs (21 to 26 atoms): 1,399 to 3,179 s each on 16 vCPUs (Intel Xeon).", "ωB97X-D3(BJ) relaxations of a cation, with its vibrations, and its single points in four functionals and with spin–orbit coupling, in PySCF, 2 runs (21 to 26 atoms): 756 to 2,603 s each on 16 vCPUs (AMD EPYC).", "ωB97X-D3(BJ) relaxations of an anion, with its vibrations, and its single points in four functionals and with spin–orbit coupling, in PySCF, 2 runs (21 to 26 atoms): 1,385 to 5,654 s each on 16 vCPUs (AMD EPYC).", "ωB97X-D3(BJ) relaxations of a neutral species, with its vibrations, and its single points in four functionals and with spin–orbit coupling, and its ions at that structure, its Hartree–Fock orbitals and its dipole in small fields, in PySCF, 2 runs (5 to 10 atoms): 64 to 519 s each on 4 vCPUs (AMD EPYC).", "ωB97X-D3(BJ) relaxations of a cation, with its vibrations, and its single points in four functionals and with spin–orbit coupling, in PySCF, 2 runs (5 to 10 atoms): 71 to 537 s each on 4 vCPUs (AMD EPYC).", "ωB97X-D3(BJ) relaxations of an anion, with its vibrations, and its single points in four functionals and with spin–orbit coupling, in PySCF, 2 runs (5 to 10 atoms): 70 to 441 s each on 4 vCPUs (AMD EPYC)."]}